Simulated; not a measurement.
{"stack_from_the_bottom_up": "Rh(111) | 1 atomic plane of Ta(110) | Rh(111)", "subject": "The electrical resistance and the adhesion of a thin crystalline layer between two conductors, as at the floor of a via in a chip's wiring.", "series": ["Conductors on both sides of 1 atomic plane of Ta(110) (what changes is the conductor, and with it the match of the lattices)", "Films of Ta(110) between two crystals of Rh(111) (what changes is the film's thickness)"], "method": {"structure": "Plane-wave PAW r²SCAN in our DFT code, at 0 K, with a smooth cutoff centred on 450 eV and no spin–orbit coupling. The slab has 119 atoms and 69 Å², with vacuum beyond it and a dipole correction. Its crystals share one plane lattice, at which each bulk was relaxed along the normal. Each lead's outer planes keep that bulk's spacing, and the upper ones move as one block. The rest was relaxed with 12 k-points in the plane and 0.2 eV of Gaussian smearing, without spin.", "search": "The learned potentials PET-MAD-XS and PET-MAD proposed forms, in 360 relaxations and short anneals. Those varied each crystal's translation and twin, and the number of each lead's atoms at its face (by whole formula units), which come from or go to its bulk. 2 of 2 independent searches ended within 0.01 J/m² of PET-MAD's lowest. r²SCAN relaxed 7 forms, and the lowest that kept both leads' crystals whole is given. The faces, their terminations and orientation, and the repeat were chosen, and not searched. The interfaces were kept sharp, so mixing and reaction weren't tried.", "resistance": "Landauer transmission at zero bias between two semi-infinite perfect crystals, from plane-wave PAW DFT in our DFT code, in r²SCAN, PBEsol and LAK (the meta-GGA of Lebeda, Aschebrock and Kümmel), all on one structure. The junction's potential comes from a slab of 229 atoms, with about 15 Å or more of each crystal, k-points that span 38 Å or more, a Gaussian smearing of 0.1 eV and no search for lower electronic states. Each crystal's potential comes from a bulk run of its own. The plane waves fade out smoothly around 450 eV in r²SCAN, 360 eV in PBEsol and 570 eV in LAK. The conductance per area, G, is averaged over the electrons' energies at 300 K, with the atoms at rest, and is summed over 82 inequivalent k-points in r²SCAN, on a fixed mesh of 20×8. With G₁ and G₂ the perfect crystals' ballistic conductances, the specific resistance is 1/G − (1/G₁ + 1/G₂)/2, a formula that takes the arriving electrons' directions to be randomised. 1 fΩ m² is 10⁻¹⁵ Ω m².", "adhesion": "The work of adhesion parts two materials. A bare lead is left with a perfect, pure face, for which any atoms come from or go to its bulk, and a film stays on its other side. The stack has the same layers from both ends, so only its upper side was parted. Each half keeps the stack's plane lattice, and was shaken and relaxed by r²SCAN, with no search for reconstructions. The energies are single points with 24 k-points and 0.15 eV of smearing, extrapolated to none, each with a search for lower electronic states, which tries other magnetic orders in r²SCAN only. PBEsol and RPBE use r²SCAN's structures, scaled evenly to their own mean volume of the two leads."}, "checks_and_errors": {"resistance": "This method missed its lab check. On sharp joins of 27 pairs of elemental metals, the main method differed from the resistances measured in cold, mostly sputtered multilayers by a factor of 1.8 on average, with 16 too high, and several off by over threefold. A magnet counted by a quarter of the sum of its two spins' resistances. Without the 4 pairs that mix most in those samples the mean factor was 1.6. Where two pairs' measurements differ by over 75%, it ordered them rightly 83% of the time. Through a layer of h-BN it was many orders of magnitude under the one measurement, whose transferred sheet may not have been in clean contact. We found no usable measurement for a conducting liner, a residue or a compound's join. As a second code, SIESTA with TBtrans repeated 88 of our smaller junctions in PBEsol, on the same structures and by the same formula. Of those, 53 had a liner or residue, and 81 were drawn at random. It gave no result on 2 more. It hadn't finished 2 more. Our DFT code's whole resistance differed from SIESTA's by a median 1.9%, and by at most 17%.", "adhesion": "Works of adhesion missed our lab check, on 12 similar pairs, nearly all with Cu. Clean cells at 0 K differed from the measurements, most of which were made hot, by 99% of their size on average (10 too high).", "our_tests_of_these_stacks": "In 12 stacks, longer leads with refined k-points moved the resistance by under 4%, but by 9% through graphene. In eight, denser k-points moved the work by under 1%. Relaxing 4 Å more of each lead moved the work by up to 3%, and the resistance by up to 4% in six joins and by 5, 9 and 21% through three crystalline films. In 11 such stacks drawn at random, a search of twice the effort from another seed found a form over 0.01 J/m² lower once, by 0.08 J/m². The match matters more: Mo(001) | TiN(001) | Mo(001) had about three times the resistance and twice the adhesion with Mo[100] along TiN[110], atom for atom, as with their cube axes aligned, at 8:9 cells.", "limits": "The film has no vacancies or grain boundaries, and its atoms are at rest, so it lacks a real film's own resistivity, and its resistance needn't rise with its thickness. A real liner is often amorphous, off its formula or oxidised. A small repeat has no widely spaced misfit dislocations, and fixes the crystals' orientation and strain."}, "layers_in_r²SCAN": {"lower Rh": {"crystal": "fcc", "surface_cells": 11, "principal_strains_in_the_plane_percent": [0.2, 0.1], "strain_along_the_normal_percent": -0.1}, "Ta": {"crystal": "bcc", "surface_cells": 9, "principal_strains_in_the_plane_percent": [-0.3, -0.4], "height_from_its_lowest_atom_to_its_highest_A": 0.0, "mean_and_largest_distance_of_an_atom_from_its_crystal's_site_A": [0.18, 0.28], "least_angle_between_its_closest_rows_and_those_of_the_crystal_below_deg": 5}, "upper Rh": {"crystal": "fcc", "surface_cells": 11, "principal_strains_in_the_plane_percent": [0.2, 0.1], "strain_along_the_normal_percent": -0.1, "least_angle_between_its_closest_rows_and_those_of_the_crystal_below_deg": 5, "orientation": "the lower lead's, turned by 180° about the normal"}, "atoms_added_to_the_lower_and_the_upper_lead's_perfect_face": [0, 0]}, "resistance": {"by_method": {"r²SCAN": {"specific_resistance_fOhm_m2": 1.01, "conductance_per_fOhm_m2": 0.6826, "perfect_crystal's_ballistic_conductance_per_fOhm_m2": 2.2, "percent_of_channels_reflected": 69.0, "change_in_the_resistance_on_every_other_k_point_percent": 2.5}, "PBEsol": {"specific_resistance_fOhm_m2": 0.946, "conductance_per_fOhm_m2": 0.7133, "perfect_crystal's_ballistic_conductance_per_fOhm_m2": 2.2, "percent_of_channels_reflected": 67.5, "change_in_the_resistance_on_every_other_k_point_percent": 3.2}, "LAK": {"specific_resistance_fOhm_m2": 1.08, "conductance_per_fOhm_m2": 0.6523, "perfect_crystal's_ballistic_conductance_per_fOhm_m2": 2.23, "percent_of_channels_reflected": 70.7, "change_in_the_resistance_on_every_other_k_point_percent": 1.0}}, "range_across_methods_as_percent_of_their_mean": 13.6, "what_it_adds_to_a_via_of_10_by_10_nm_in_r²SCAN_ohm": 10.1}, "adhesion": {"Ta | upper Rh": {"work_of_adhesion_J_m2": {"r²SCAN": 5.88, "PBEsol": 6.09, "RPBE": 5.07}, "work_functions_of_the_parted_faces_in_r²SCAN_eV": {"lower half": 4.54, "upper half": 5.13}}}, "with_copper_for_comparison": {"Cu(111) | 1 atomic plane of Ta(110) | Cu(111)": {"specific_resistance_fOhm_m2": {"r²SCAN": 0.983, "PBEsol": 0.976, "LAK": 0.995}, "work_of_adhesion_J_m2": {"r²SCAN": 3.96, "PBEsol": 4.15, "RPBE": 3.23}}}, "bonds_and_charges_in_r²SCAN": {"lower Rh | Ta": {"spacing_of_the_two_first_layers_A": 2.21, "their_ranges_of_heights_A": [0.13, 0.0], "pairs_of_the_two_materials": {"Rh-Ta": {"shortest_A": 2.62, "within_3.44_A": {"per_nm2": 42.0, "mean_A": 2.76}}}, "atoms_at_the_interface": {"lower Rh": {"Rh": {"atoms": 11, "mean_bader_charge_e": -0.39, "mean_hirshfeld_moment_muB": -0.01}}, "Ta": {"Ta": {"atoms": 9, "mean_bader_charge_e": 0.98, "mean_hirshfeld_moment_muB": 0.0}}}}, "Ta | upper Rh": {"spacing_of_the_two_first_layers_A": 2.21, "their_ranges_of_heights_A": [0.0, 0.13], "pairs_of_the_two_materials": {"Ta-Rh": {"shortest_A": 2.62, "within_3.44_A": {"per_nm2": 42.0, "mean_A": 2.76}}}, "atoms_at_the_interface": {"Ta": {"Ta": {"atoms": 9, "mean_bader_charge_e": 0.98, "mean_hirshfeld_moment_muB": 0.0}}, "upper Rh": {"Rh": {"atoms": 11, "mean_bader_charge_e": -0.39, "mean_hirshfeld_moment_muB": -0.01}}}}, "the leads' deeper relaxed planes": {"lower Rh": {"Rh": {"atoms": 22, "mean_bader_charge_e": -0.01, "mean_hirshfeld_moment_muB": -0.07}}, "upper Rh": {"Rh": {"atoms": 22, "mean_bader_charge_e": -0.01, "mean_hirshfeld_moment_muB": -0.07}}}, "net_bader_charge_e_per_nm2": {"lower Rh": -6.4, "Ta": 12.8, "upper Rh": -6.4}}, "notes": ["r²SCAN found moments of up to 0.3 μB in the stack, 0.3 μB in the lower half and 0.4 μB in the upper half, counting the slab's far faces. The other methods' single points lost them, so those moments may be an artefact of r²SCAN."], "structure": {"about": "The relaxed slab. Its first 22 atoms and its next 22 are perfect crystal, which the lower and the upper lead continue.", "cell_A": [[4.6611, 0.0, 0.0], [-2.3306, 14.8112, 0.0], [0.0, 0.0, 35.0]], "atoms_A": [["Rh", 1.555, 5.386, 8.692], ["Rh", 1.555, 8.079, 8.692], ["Rh", 1.555, 10.772, 8.692], ["Rh", 1.555, 13.465, 8.692], ["Rh", 3.885, 1.346, 8.692], ["Rh", 3.885, 4.039, 8.692], ["Rh", -0.776, 6.732, 8.692], ["Rh", -0.776, 9.425, 8.692], ["Rh", -0.776, 12.118, 8.692], ["Rh", 1.555, 0.0, 8.692], ["Rh", 1.555, 2.693, 8.692], ["Rh", 0.778, 6.732, 6.5], ["Rh", 0.778, 9.425, 6.5], ["Rh", 0.778, 12.118, 6.5], ["Rh", 3.109, 0.0, 6.5], ["Rh", 3.109, 2.693, 6.5], ["Rh", 3.109, 5.386, 6.5], ["Rh", 3.109, 8.079, 6.5], ["Rh", -1.552, 10.772, 6.5], ["Rh", -1.552, 13.465, 6.5], ["Rh", 0.778, 1.346, 6.5], ["Rh", 0.778, 4.039, 6.5], ["Rh", 1.555, 5.386, 26.335], ["Rh", 1.555, 2.693, 26.335], ["Rh", 1.555, 0.0, 26.335], ["Rh", -0.776, 12.118, 26.335], ["Rh", -0.776, 9.425, 26.335], ["Rh", -0.776, 6.732, 26.335], ["Rh", 3.885, 4.039, 26.335], ["Rh", 3.885, 1.346, 26.335], ["Rh", 1.555, 13.465, 26.335], ["Rh", 1.555, 10.772, 26.335], ["Rh", 1.555, 8.079, 26.335], ["Rh", 0.778, 6.732, 28.527], ["Rh", 0.778, 4.039, 28.527], ["Rh", 0.778, 1.346, 28.527], ["Rh", -1.552, 13.465, 28.527], ["Rh", -1.552, 10.772, 28.527], ["Rh", 3.109, 8.079, 28.527], ["Rh", 3.109, 5.386, 28.527], ["Rh", 3.109, 2.693, 28.527], ["Rh", 3.109, 0.0, 28.527], ["Rh", 0.778, 12.118, 28.527], ["Rh", 0.778, 9.425, 28.527], ["Rh", 3.946, 1.348, 15.336], ["Rh", 3.946, 4.043, 15.336], ["Rh", -0.81, 6.703, 15.241], ["Rh", -0.878, 9.404, 15.362], ["Rh", -0.857, 12.164, 15.317], ["Rh", 1.583, 0.03, 15.249], ["Rh", 1.625, 2.695, 15.373], ["Rh", 1.583, 5.361, 15.249], ["Rh", 1.473, 8.039, 15.319], ["Rh", 1.453, 10.8, 15.361], ["Rh", 1.521, 13.501, 15.24], ["Rh", 3.153, 2.695, 13.07], ["Rh", 3.121, 5.399, 13.025], ["Rh", 3.084, 8.096, 13.044], ["Rh", -1.576, 10.768, 13.074], ["Rh", -1.565, 13.451, 13.02], ["Rh", 0.813, 1.344, 13.052], ["Rh", 0.813, 4.048, 13.052], ["Rh", 0.766, 6.75, 13.02], ["Rh", 0.754, 9.433, 13.074], ["Rh", 0.753, 12.106, 13.044], ["Rh", 3.121, -0.008, 13.025], ["Rh", 2.342, 4.035, 10.855], ["Rh", 2.329, 6.731, 10.843], ["Rh", 2.318, 9.428, 10.86], ["Rh", 2.321, 12.117, 10.852], ["Rh", 0.006, 0.008, 10.845], ["Rh", 0.013, 2.694, 10.862], ["Rh", 0.006, 5.38, 10.845], ["Rh", -0.009, 8.083, 10.852], ["Rh", -0.013, 10.771, 10.86], ["Rh", -0.002, 13.468, 10.843], ["Rh", 2.342, 1.354, 10.855], ["Ta", 0.345, 5.982, 17.514], ["Ta", 2.862, 7.704, 17.514], ["Ta", 0.659, 9.336, 17.514], ["Ta", -1.672, 10.87, 17.514], ["Ta", 0.529, 12.504, 17.514], ["Ta", -1.987, 14.224, 17.514], ["Ta", 2.507, 1.095, 17.514], ["Ta", 0.118, 2.696, 17.514], ["Ta", 2.509, 4.299, 17.514], ["Rh", 3.946, 1.347, 19.692], ["Rh", 1.521, 13.501, 19.788], ["Rh", 1.452, 10.8, 19.666], ["Rh", 1.472, 8.039, 19.709], ["Rh", 1.582, 5.361, 19.779], ["Rh", 1.624, 2.695, 19.655], ["Rh", 1.583, 0.03, 19.779], ["Rh", -0.858, 12.164, 19.711], ["Rh", -0.878, 9.404, 19.666], ["Rh", -0.811, 6.702, 19.787], ["Rh", 3.945, 4.043, 19.692], ["Rh", 3.153, 2.695, 21.958], ["Rh", 3.121, -0.009, 22.003], ["Rh", 0.753, 12.106, 21.983], ["Rh", 0.754, 9.433, 21.954], ["Rh", 0.765, 6.75, 22.007], ["Rh", 0.812, 4.048, 21.976], ["Rh", 0.812, 1.343, 21.976], ["Rh", -1.565, 13.451, 22.007], ["Rh", -1.577, 10.768, 21.954], ["Rh", 3.083, 8.095, 21.984], ["Rh", 3.12, 5.399, 22.002], ["Rh", 2.342, 4.035, 24.172], ["Rh", 2.342, 1.353, 24.172], ["Rh", -0.002, 13.468, 24.184], ["Rh", -0.013, 10.771, 24.167], ["Rh", -0.01, 8.083, 24.176], ["Rh", 0.006, 5.38, 24.183], ["Rh", 0.013, 2.694, 24.166], ["Rh", 0.006, 0.008, 24.182], ["Rh", 2.321, 12.117, 24.175], ["Rh", 2.317, 9.428, 24.167], ["Rh", 2.329, 6.731, 24.184]]}, "run_times": ["r²SCAN relaxation of a bulk crystal, in our DFT code, 2 runs (1 atoms): 4 to 5 s each on 8 vCPUs (AMD EPYC).", "r²SCAN relaxation of the bulk crystals on their common plane lattice, in our DFT code (1 atoms): 33 s on 16 vCPUs (AMD EPYC).", "search for the stack's forms with the learned potentials PET-MAD-XS and PET-MAD, 2 runs (119 atoms): 436 to 745 s each on 16 vCPUs (AMD EPYC).", "r²SCAN relaxation of the stack, in our DFT code, 7 runs (117 to 119 atoms): 499 to 4,544 s each on 16 vCPUs (AMD EPYC, AMD EPYC 9755, Intel Xeon).", "r²SCAN single point of a strained bulk crystal, in our DFT code (1 atoms): 25 s on 16 vCPUs (AMD EPYC).", "r²SCAN single point, in our DFT code (119 atoms): 187 s on one H100.", "r²SCAN relaxation of one of the parted halves, in our DFT code, 2 runs (55 to 64 atoms): 72 to 247 s each on 16 vCPUs (AMD EPYC, Intel Xeon).", "r²SCAN single point, in our DFT code, 2 runs (55 to 64 atoms): 2,128 to 5,214 s each on 16 vCPUs (AMD EPYC, Intel Xeon).", "PBEsol relaxation of a bulk crystal, in our DFT code (1 atoms): 9 s on 8 vCPUs (AMD EPYC).", "PBEsol single point, in our DFT code, 2 runs (55 to 64 atoms): 475 to 618 s each on 16 vCPUs (AMD EPYC 9755, Intel Xeon).", "RPBE relaxation of a bulk crystal, in our DFT code (1 atoms): 6 s on 8 vCPUs (AMD EPYC).", "RPBE single point, in our DFT code, 2 runs (55 to 64 atoms): 400 to 551 s each on 16 vCPUs (AMD EPYC, AMD EPYC 9755).", "PBEsol single point, in our DFT code (119 atoms): 36 s on one H100.", "RPBE single point, in our DFT code (119 atoms): 35 s on one H100.", "r²SCAN transmission in our DFT code (229 atoms): 194 s on one H100.", "PBEsol transmission in our DFT code (229 atoms): 164 s on one H100.", "LAK transmission in our DFT code (229 atoms): 235 s on one H100."]}